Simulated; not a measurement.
{"material": "amorphous Hf₆₂Y₃₈ oxynitride with 41% N", "nominal_atomic_percent": {"Hf": 24.78, "N": 24.61, "O": 35.42, "Y": 15.19}, "how_its_cells_were_made": "The learned potential PET-MAD-S 1.6 cooled 6 melts of about 100 atoms (starting temperature 4400 to 4500 K) at 98 to 890 K/ps, with its pressure corrected to DFT's, to 45% of their starting temperature, and then to 300 K in a few ps. VASP, in r²SCAN+rVV10 without spin, then relaxed each glass's atoms and volume at 0 K. Springs kept the hot anions from pairing. So fast a quench leaves more disorder than a real glass has, and the composition may really crystallise or unmix.", "cell": "Number 4 of 6. One cell's values scatter about the glass's.", "atoms_in_the_cell": {"Hf": 26, "N": 25, "O": 37, "Y": 15}, "structure": {"method": "A learned potential's quench, last relaxed in r²SCAN+rVV10 by our DFT code.", "cubic_cell_side_angstrom": 11.31, "positions_angstrom": {"Hf": [[1.28, 2.06, 5.33], [2.18, 7.69, 7.49], [1.61, 3.33, 8.41], [4.66, 2.04, 1.93], [4.97, 5.74, 7.31], [4.58, 11.0, 5.05], [8.24, 9.86, 9.16], [2.22, 0.26, 10.96], [9.85, 9.45, 2.78], [5.8, 9.06, 7.15], [2.81, 0.2, 7.67], [8.98, 10.71, 5.7], [5.45, 10.8, 10.15], [2.13, 3.78, 0.87], [4.03, 7.72, 4.87], [7.11, 10.57, 1.55], [8.98, 7.29, 0.15], [0.11, 8.12, 5.19], [6.94, 1.83, 7.35], [4.64, 3.04, 5.67], [2.54, 6.16, 10.22], [5.72, 7.35, 9.76], [10.02, 0.0, 10.99], [10.04, 1.83, 7.87], [11.15, 9.77, 8.26], [4.0, 4.96, 3.38]], "N": [[4.19, 7.05, 11.05], [4.34, 5.4, 5.37], [4.56, 10.68, 7.11], [7.93, 9.6, 7.05], [6.58, 1.24, 1.8], [7.08, 6.83, 11.01], [5.83, 1.34, 5.55], [2.06, 7.52, 5.41], [6.04, 1.14, 9.08], [1.4, 6.3, 0.5], [8.82, 1.51, 6.18], [2.53, 1.73, 1.14], [6.67, 6.84, 7.65], [9.78, 8.9, 10.08], [6.19, 9.26, 9.23], [10.87, 6.25, 4.63], [0.54, 10.78, 10.25], [5.92, 3.65, 7.25], [10.97, 7.88, 7.25], [9.63, 0.08, 8.79], [4.18, 7.7, 7.11], [2.1, 5.56, 7.89], [9.11, 5.31, 6.99], [2.52, 4.02, 10.22], [7.77, 10.95, 10.99]], "O": [[2.1, 5.23, 3.06], [0.44, 9.32, 3.55], [4.07, 4.16, 1.52], [10.49, 11.0, 1.64], [5.3, 2.73, 11.27], [10.78, 10.43, 6.34], [5.24, 5.17, 9.39], [8.22, 8.84, 1.68], [9.58, 5.95, 9.85], [0.24, 3.39, 4.13], [7.67, 4.09, 10.91], [0.17, 3.76, 1.33], [3.28, 2.6, 7.2], [3.54, 10.61, 9.83], [5.35, 9.98, 0.83], [2.57, 1.54, 9.32], [9.34, 8.79, 4.69], [5.35, 3.26, 3.56], [4.1, 0.61, 3.22], [2.29, 9.88, 1.02], [10.59, 7.99, 1.54], [2.69, 0.43, 5.53], [9.64, 1.9, 0.22], [11.03, 3.39, 9.13], [1.79, 9.81, 7.69], [8.4, 11.04, 3.58], [2.83, 3.23, 4.66], [8.36, 2.71, 8.68], [1.5, 7.81, 9.45], [9.45, 5.67, 1.23], [4.56, 6.85, 3.0], [0.51, 0.88, 3.94], [8.94, 3.11, 3.42], [3.5, 9.35, 3.72], [5.63, 9.14, 5.1], [0.41, 3.79, 6.6], [0.8, 1.43, 7.34]], "Y": [[5.83, 4.99, 0.31], [0.71, 8.59, 11.31], [4.51, 2.91, 9.26], [7.73, 4.95, 8.69], [3.94, 8.42, 1.5], [10.91, 5.78, 8.14], [2.0, 10.87, 3.06], [9.92, 4.1, 11.07], [8.61, 7.38, 6.38], [7.35, 1.79, 3.85], [10.64, 2.08, 2.52], [0.03, 5.94, 2.3], [7.36, 1.96, 10.9], [9.81, 4.21, 5.16], [1.61, 5.2, 5.3]]}}, "density": {"method": "The volume that VASP's r²SCAN+rVV10 gave after the learned potential's quench.", "known_error": "It was 4% from the measured density (root mean square) in 45 oxide glasses and dense films.", "g_per_cm3": 7.94}, "thermal_conductivity": {"method": "Calculated by the harmonic theory of Allen and Feldman, in r²SCAN+rVV10 without spin, by our plane-wave PAW DFT code. That relaxed the cell's atoms again at its volume, to 0.003 eV/Å, and found its force constants by perturbation theory, at 500 eV and Γ. They were interpolated to 4×4×4 wavevectors, with the long-ranged forces of the Born charges. A mode's diffusivity sums its couplings to the others by the heat flux, and we gave that sum's delta function a Gaussian's standard deviation of 1 meV, which is four spacings of the lower half of the modes. The modes have Bose–Einstein statistics, and the structure is frozen at every temperature. Anharmonicity, the long free paths of sound waves, any electrons' heat and a film's interfaces are left out.", "known_error": "It usually reads low, and it failed its check on films. For about 55 bulk oxide glasses at room temperature, it gave a median 0.8 of the measured value, and 0.65 to 1.1 for eight in ten. About a quarter of those were measured as diffusivities, which we multiplied by our own heat capacities. For 19 oxide and nitride films the median was 0.8 too, but that range was 0.5 to 1.6, and it predicted the changes between one laboratory's films no better than assuming none. In–Zn and In–Ga–Zn oxides read 0.45 to 0.75, and no oxide of Hf or Zr could be checked. Other temperatures are nearly unchecked, and the cold values can be much lower still, as Si₃N₄'s was at 100 K.", "at_300_k_w_per_m_k": 0.757, "along_x_y_and_z_at_300_k_w_per_m_k": [0.777, 0.734, 0.758], "by_temperature_w_per_m_k": {"100 K": 0.401, "150 K": 0.537, "200 K": 0.636, "250 K": 0.707, "300 K": 0.757, "400 K": 0.818, "500 K": 0.853, "600 K": 0.873}}, "dielectric_response": {"method": "Perturbation theory in r²SCAN+rVV10 by our DFT code, on a shifted 2×2×2 mesh, with the ions' part from the harmonic modes at Γ. One soft mode can dominate that part in a cell.", "known_error": "These weren't themselves checked against measurements. In 356 oxide cells both constants were a median 2% above those of a method in VASP, whose static constant erred by about 25% against measured oxides. That one was 1.6 to 1.8 times too high for five of nine films with much La or Zr, and only 0.4 to 0.6 of the four highest measured constants, those of Nb₂O₅, SrTa₂O₆, LaLuO₃ and a bismuth borate.", "electronic_dielectric_constant": 5.27, "static_dielectric_constant": 22.5, "mean_born_charges_e": {"Hf": 4.55, "N": -3.15, "O": -2.6, "Y": 3.78}}, "notes_on_the_results": {"remarks": ["3 of the 6 melts showed Bragg peaks at first, and ended amorphous only when cooled again, faster."]}, "run_times": ["r²SCAN+rVV10 relaxation, perturbation theory with a field and Allen–Feldman sums in our DFT code (103 atoms): 1,006 s on 16 vCPUs (AMD EPYC)."]}